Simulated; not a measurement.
{"property": "capture of carriers at a defect's level", "host": "α-Al₂O₃", "formula": "Al2O3", "space_group": "R-3c", "defect": "Mg on a site of Al next to an interstitial H", "symbol": "Mg_Al–H_i", "level": "(-1/-2)", "series": ["Capture at the levels of Mg_Al–H_i in α-Al₂O₃", "Capture at the (-1/-2) level of Mg_Al in α-Al₂O₃, alone and with a neighbouring defect", "Capture at the (-1/-2) level of H_i in α-Al₂O₃, alone and with a neighbouring defect"], "method": "Every value is calculated by DFT, and not measured, in our plane-wave PAW DFT code. Each is under its method's name: the screened hybrid HSE06; DD-r²SCAN, which is r²SCAN with a share of 1/ε∞ = 0.322 of unscreened exact exchange; the middle-range hybrid HISS; or plain r²SCAN, whose gap is too narrow. The cell has 190 sites, on r²SCAN's lattice, with one mean-value k-point and smooth cutoffs centred on 510 eV (HSE06 and HISS) and 540 eV (DD-r²SCAN and r²SCAN). Each charge's start came from a search of many sites, shapes and spins in r²SCAN and HSE06, on an earlier build. HSE06 relaxed those starts. To find two states that a downhill path joins, one charge's structure is then given the other charge and relaxed. Each method relaxed both states at those spins, and followed each along the line through the minima, with closed shells kept unpolarised. Lower electronic states were searched for at both minima's structures, and not at the other points. The points take a looser SCF tolerance than the default, which moved a test's energy by under 0.2 meV. Where the carrier leaves its orbital on the defect, the difference of the two curves is extended as a straight line. Levels have Kumagai and Oba's correction (Phys. Rev. B 89, 195205), and count from that method's own band edges. The ions beyond the cell are added, as a second vibration that a point charge displaces, to the relaxation energies, Huang–Rhys factors, light, barriers and cross-sections. Cross-sections follow Alkauskas, Yan and Van de Walle (Phys. Rev. B 90, 075202), on each method's anharmonic curves. All take HSE06's electron–phonon coupling with the bands within 26 meV of the edge, uncorrected for the cell's charge, and a point charge's Sommerfeld factor at HSE06's harmonic mean mass. That analysis is by our own code. There is no spin–orbit coupling, dispersion term, vibrational entropy or narrowing of the gap by vibrations.", "lab_check": {"result": "This kind missed most of the marks that were set before it was compared with measurements. Only its levels passed. The figures are HSE06's, mostly for Si, Ge and GaN, and no gate oxide or silicon nitride was checked.", "levels": "Passed in HSE06 and DD-r²SCAN, and missed in the other two. 55 of 57 were found, and missed by 0.13 eV on average (10% of the gap), and by up to 0.67. DD-r²SCAN's missed by 0.13, HISS's by 0.18 and r²SCAN's by 0.28. Differences within a host missed by 0.14 eV, which is 90% of their mean size, though those over 0.2 eV had the right sign in 93% of pairs. The only three in oxides (Ga₂O₃ and ZnO) were all about 0.4 eV too shallow (34 to 71% of their depth). HSE06's gaps of GaN and AlN are 8% too narrow, and the other hybrids' 5 to 16% too wide. Oxides' gaps may be further off.", "relaxation_energies": "Missed. 20 were too large by 0.17 eV on average (53% of the measured mean), as an offset and not a factor, and the other hybrids' were larger still. In GaN about 0.07 eV of that comes from how the measured ones are defined. Changes within a host were good to 28%, and those over 0.1 eV had the right sign in 96% of pairs. Ten phonon energies were 37% too low, largely as they leave out the ions beyond the cell.", "light": "Missed. All 16 energies were too low, by 0.45 eV on average (17%; DD-r²SCAN's missed by 12% and HISS's by 11%) and by up to 1.3 in ZnO, though changes over 0.2 eV within a host all had the right sign. Ten widths in GaN were within 11% on average, but their order was unreliable.", "cross_sections": "Missed badly. 30 of 44 got a value. The 16 that release under three times their relaxation energy were off by a median factor of 10, and by up to 10⁵. The other 14 were off by a median factor of about 6,000, and by up to 10¹⁰ or more, nearly all too low, as were all 7 at attractive centres.", "barriers": "Missed. The cross-sections' own had a value for only 11, which missed by 0.02 eV on average, or as much as their size. Of the 16 classical barriers on the curves, 8 were under 0.1 eV, and the rest were 0.12 to 2.3 eV. So a high barrier or a small cross-section here doesn't show that the real capture is slow."}, "known_error": "A random sample, of 69 levels of 25 defects, was repeated in HSE06 in a cell about twice as large, at one k-point. In gaps over 2 eV the levels moved by 0.3% of the gap on average, the relaxation energies by 1.5% of their mean and the barriers by 5% of theirs. In narrower gaps those were 1.3%, 7% and 27%, the last mostly in a few cases. Cross-sections typically moved under twofold, but at worst by over 10⁵ (in Ge). By the later, fuller set of those repeats, about one in nine distances between the minima, and one in seven Huang–Rhys factors, moved by 10% or more. Searching 26 crossings in all coordinates changed their barriers by about 20% of their mean, and lowered 5 by over 0.1 eV. In a small cell, VASP's HSE06 repeated 172 sums of the two relaxation energies to 0.3% of their mean in the wider gaps, and to 0.5% in the narrower. In one more it ended in another electronic state, and was 55% higher. A barrier that rests on an extended curve is rough. Searching 61 defects again, with three times the random moves, found a lower state at 7 of their 183 stable charges (4%).", "definitions": "Q is the mass-weighted distance along the straight line from the higher charge's minimum (x = 0) to the lower's (x = 1). A charge's relaxation energy is its energy at the other's structure above its own minimum. Its phonon energy is from the cell's curvature along Q about that minimum, and its Huang–Rhys factor counts the phonons in its relaxation. A barrier on the curves is the least classical energy at which the two states meet, with the carrier at its band's edge. Tunnelling or a crossing off the line can make a real activation energy far lower, and a repulsive centre's field adds to it. Marcus's is (released − λ)²/4λ, for the mean relaxation energy λ, where the two are within twofold. A capture is inverted if it releases more than the final charge's relaxation energy. Light's energies are vertical ones, between the level and that band's edge. They're given where they lie in the gap and both charges keep the carrier on the defect, and don't show that it glows. A width is at half height, for a Gaussian. It takes one vibration along the line for all those in the cell, and so is narrower than they would give wherever soft and stiff ones both take part. A cross-section is for direct capture by many phonons alone, into one final structure, and is the coefficient over √(3kT/m), with the density-of-states mass. It leaves out capture through excited or hydrogen-like states, other vibrations, Auger capture and light, so a real one can be far larger. The carrier is taken to be in its band, though many oxides trap holes by themselves. A host's atom between the sites, with an empty site beside it, has sometimes just swung aside by about 1 Å, with its bonds whole. A small v is a vacancy.", "notes_with_values_in_HSE06_unless_they_name_another_method": ["Some of these results are doubtful; see the notes after them."], "band_gap_eV": {"HSE06": 8.11, "DD-r²SCAN": 10.15, "HISS": 9.45, "r²SCAN": 7.15}, "level_above_valence_band_eV": {"HSE06": 5.26, "DD-r²SCAN": 6.4, "HISS": 5.92, "r²SCAN": 4.53}, "distance_between_the_minima_u½Å": {"HSE06": 2.58, "DD-r²SCAN": 2.7, "HISS": 2.71, "r²SCAN": 2.57}, "longest_move_of_an_atom_Å": {"HSE06": 0.29, "DD-r²SCAN": 0.31, "HISS": 0.31, "r²SCAN": 0.29}, "part_of_each_relaxation_energy_from_ions_beyond_the_cell_eV": 0.39, "states": [{"charge": -1, "net_spin_μB": 1, "structure_in_HSE06": "One Mg lies on a 6-fold site of Al, with 6 O at 1.95 to 2.11 Å. One H lies between the sites, with 2 Al at 1.92 to 1.94 Å and 6 O at 2.00 to 2.10 Å. Those two atoms are 2.71 Å apart.", "relaxation_energy_eV": {"HSE06": 2.5, "DD-r²SCAN": 2.77, "HISS": 2.78, "r²SCAN": 2.41}, "phonon_energy_meV": {"HSE06": 53, "DD-r²SCAN": 54, "HISS": 54, "r²SCAN": 53}, "Huang_Rhys_factor": {"HSE06": 43.0, "DD-r²SCAN": 48.0, "HISS": 48.0, "r²SCAN": 42.0}}, {"charge": -2, "net_spin_μB": 0, "structure_in_HSE06": "One Mg lies on a 6-fold site of Al, with 6 O at 1.96 to 2.10 Å. One H lies between the sites, with 2 Al at 1.64 Å. Those two atoms are 2.73 Å apart.", "relaxation_energy_eV": {"HSE06": 2.45, "DD-r²SCAN": 2.65, "HISS": 2.68, "r²SCAN": 2.4}, "phonon_energy_meV": {"HSE06": 54, "DD-r²SCAN": 54, "HISS": 54, "r²SCAN": 54}, "Huang_Rhys_factor": {"HSE06": 42.0, "DD-r²SCAN": 45.0, "HISS": 46.0, "r²SCAN": 41.0}}], "electron_capture": {"reaction": "Mg_Al–H_i(-1) + e⁻ → Mg_Al–H_i(-2)", "centre": "repulsive", "energy_released_eV": {"HSE06": 2.85, "DD-r²SCAN": 3.74, "HISS": 3.53, "r²SCAN": 2.62}, "barrier_on_the_curves_eV": {"HSE06": 0.02, "HISS": 0.08, "r²SCAN": 0.01}, "Marcus's_barrier_eV": {"HSE06": 0.01, "DD-r²SCAN": 0.1, "HISS": 0.06, "r²SCAN": 0.0}, "emitted_light_eV": {"HSE06": 0.4, "DD-r²SCAN": 1.09, "HISS": 0.85, "r²SCAN": 0.22}, "absorbed_light_that_frees_the_carrier_eV": {"HSE06": 5.35, "DD-r²SCAN": 6.52, "HISS": 6.31, "r²SCAN": 5.03}, "direct_multiphonon_cross_section_at_300_K_cm²": {"HSE06": 5.2e-16, "DD-r²SCAN": 3.8e-17, "HISS": 1.3e-16, "r²SCAN": 7.3e-16}, "its_range_among_the_hybrids_in_decades": 1.1, "in_HSE06": {"coupling_eV_per_u½Å": 0.12, "coupling_taken_at": "Mg_Al–H_i(-2)", "Sommerfeld_factor_at_300_K": 0.011, "coefficient_at_300_K_cm³_per_s": 9.8e-09, "cross_section_cm²": {"150 K": 1.3e-16, "450 K": 9.3e-16}, "its_activation_energy_near_300_K_eV": 0.04}}, "hole_capture": {"reaction": "Mg_Al–H_i(-2) + h⁺ → Mg_Al–H_i(-1)", "centre": "attractive", "energy_released_eV": {"HSE06": 5.26, "DD-r²SCAN": 6.4, "HISS": 5.92, "r²SCAN": 4.53}, "barrier_rests_on_an_extended_curve_in": "HSE06, HISS and r²SCAN", "Marcus's_barrier_eV": {"HSE06": 0.79, "DD-r²SCAN": 1.26, "HISS": 0.93, "r²SCAN": 0.47}, "emitted_light_eV": {"HSE06": 2.76, "DD-r²SCAN": 3.63, "HISS": 3.13, "r²SCAN": 2.12}, "its_width_at_0_K_eV": {"HSE06": 0.88, "DD-r²SCAN": 0.93, "HISS": 0.93, "r²SCAN": 0.84}, "absorbed_light_that_frees_the_carrier_eV": {"HSE06": 7.71, "DD-r²SCAN": 9.06, "HISS": 8.6, "r²SCAN": 6.93}, "doubts_on_the_cross_section": "With the coupling at Mg_Al–H_i(-2) instead, HSE06 gives 2.4e-23 cm². An attractive centre often captures much faster through its hydrogen-like states.", "direct_multiphonon_cross_section_at_300_K_cm²": {"HSE06": 2.9e-22, "DD-r²SCAN": "under 1e-24", "HISS": 2.2e-23, "r²SCAN": 1.5e-19}, "in_HSE06": {"coupling_eV_per_u½Å": 0.0092, "coupling_taken_at": "Mg_Al–H_i(-1)", "Sommerfeld_factor_at_300_K": 31.0, "coefficient_at_300_K_cm³_per_s": 2.3e-15, "cross_section_cm²": {"150 K": 1.3e-22, "450 K": 1.6e-21}, "its_activation_energy_near_300_K_eV": 0.08}}, "agreement_between_methods": {"the_level_lies": {"in the gap's upper half": "HSE06, DD-r²SCAN, HISS and r²SCAN"}, "the_lower_barrier_on_the_curves_is": {"the electron's": "HSE06, DD-r²SCAN, HISS and r²SCAN"}, "the_electron's_capture_is": {"inverted": "HSE06, DD-r²SCAN, HISS and r²SCAN"}, "the_hole's_capture_is": {"inverted": "HSE06, DD-r²SCAN, HISS and r²SCAN"}, "range_of_λ_among_the_hybrids_as_percent_of_its_mean": 10}, "atoms_in_HSE06": {"orbital_that_takes_the_carrier": "By Löwdin's projections at x = 0.5 and one k-point, which can make like atoms differ, it has 50% on H1 (mostly s), 7% on O4 (mostly p), 6% on O3 (mostly p), 6% on O5 (mostly p), 5% on O6 (mostly p) and 5% on O7 (mostly p), and 1% on the half of the atoms that is furthest from the defect.", "bonds_and_near_distances_that_change_most_Å_from_-1_to_-2": ["Al2–H1 1.940 → 1.643", "Al1–H1 1.925 → 1.639", "Al2–O14 1.987 → 2.218", "Al1–O11 1.980 → 2.191", "Al1–O12 1.975 → 2.183", "O13–Al2 1.973 → 2.179"], "columns": "atom | place at x = 0, in Å from the defect's middle | move to x = 1, in Å | moments at x = 0 and 1, in μB | Bader charges likewise", "nearest_atoms": ["Mg1 | -1.16 -0.68 0.16 | -0.01 0.00 -0.02 | 0.01 0.00 | 1.74 1.74", "H1 | 1.16 0.68 -0.16 | 0.01 0.02 0.00 | 0.41 0.00 | -0.08 -0.79", "Al1 | 1.22 0.70 -2.08 | -0.01 -0.01 0.29 | 0.06 0.00 | 2.58 2.57", "Al2 | 1.24 0.69 1.78 | -0.02 0.00 -0.29 | 0.06 0.00 | 2.58 2.57", "O1 | -2.15 -2.14 0.97 | 0.00 0.00 0.00 | 0.00 0.00 | -1.72 -1.72", "O2 | -1.92 0.93 0.97 | 0.00 0.01 0.00 | 0.00 0.00 | -1.72 -1.72", "O3 | 0.59 -0.84 1.00 | -0.04 -0.10 0.03 | 0.07 0.00 | -1.70 -1.72", "O4 | -0.46 0.65 -1.32 | -0.12 0.02 -0.04 | 0.07 0.00 | -1.70 -1.73", "O5 | 0.29 2.12 0.97 | -0.05 0.10 0.02 | 0.06 0.00 | -1.71 -1.73", "O8 | -0.39 -1.97 -1.29 | 0.00 0.00 0.00 | 0.00 0.00 | -1.72 -1.72", "O9 | -2.67 -0.69 -1.29 | -0.02 -0.02 -0.01 | 0.00 0.00 | -1.72 -1.72", "O10 | 2.93 0.81 0.96 | 0.08 -0.01 0.02 | 0.05 0.00 | -1.72 -1.73", "O11 | 0.51 1.98 -3.42 | -0.01 0.01 0.01 | 0.00 0.00 | -1.73 -1.72", "O12 | 2.69 0.70 -3.40 | 0.01 0.01 0.02 | 0.00 0.00 | -1.73 -1.72", "O13 | 1.96 1.96 3.10 | 0.00 0.01 -0.02 | 0.00 0.00 | -1.73 -1.72", "O14 | 1.97 -0.56 3.13 | 0.02 -0.02 -0.01 | 0.00 0.00 | -1.73 -1.72"]}, "curves_in_HSE06": {"columns": "x | Q in u½Å | the cell's energy in eV above its own minimum, of Mg_Al–H_i(-1) | of Mg_Al–H_i(-2). Brackets mark a point that the curve leaves out, as one charge's electrons are changing their state there or before it, and a dash one that wasn't obtained.", "points": ["-1.04 | -2.68 | 2.610 | (6.869)", "-0.77 | -1.99 | 1.409 | (5.478)", "-0.51 | -1.32 | 0.608 | 4.242", "-0.25 | -0.65 | 0.146 | 3.088", "0.00 | 0.00 | 0.000 | 2.052", "0.25 | 0.65 | 0.137 | 1.193", "0.50 | 1.29 | 0.541 | 0.547", "0.75 | 1.94 | 1.200 | 0.141", "1.00 | 2.58 | 2.104 | 0.000", "1.25 | 3.23 | 3.250 | 0.154", "1.49 | 3.86 | 4.557 | 0.617", "1.73 | 4.47 | (5.960) | 1.421", "1.97 | 5.09 | – | 2.628"]}, "host_crystal": {"primitive_cell_Å": ["-4.7596 0.0000 0.0000", "2.3798 -4.1219 0.0000", "-2.3798 1.3740 4.3321"], "supercell_matrix": [[-2, -3, -1], [0, 2, -1], [3, 0, -1]], "nearest_image_Å": 12.7, "means_over_directions_in_r²SCAN": {"optical_permittivity": 3.1, "static_permittivity": 10.1, "mean_longitudinal_optical_phonon_meV": 108}, "masses_of_one_band_and_valley_in_HSE06": {"electron": {"density_of_states": 0.38, "harmonic_mean": 0.38}, "hole": {"density_of_states": 2.1, "harmonic_mean": 0.9}}}, "notes_on_the_results": {"notes_with_values_in_HSE06_unless_they_name_another_method": ["This Mg_Al–H_i(-1) lies 0.06 eV above the lowest that was found at that charge. The level between the two charges' lowest states is at 5.32 eV from the valence band's edge.", "Mg_Al–H_i(-1) is never the lowest charge (a negative U), by at least 0.69 eV: 0 and -2 are equal at 6.01 eV from the valence band's edge.", "In the search for starts this pair at -2 lay above its separated parts at every Fermi level, so there it isn't bound, and would last only while they can't move."]}, "run_times": ["HSE06 relaxation and search for lower electronic states in our DFT code, 3 runs (191 atoms): 19 to 25 s each on one H100.", "HSE06 in our DFT code: both charges' relaxations, the points of both curves, and the searches for lower electronic states (191 atoms): 170 s on one H100.", "HSE06 relaxation of the perfect supercell, and band edges in the primitive cell, in our DFT code (190 atoms): 22 s on one H200.", "HSE06 electron–phonon couplings with the band edges in our DFT code (191 atoms): 111 s on one H100.", "DD-r²SCAN in our DFT code: both charges' relaxations, the points of both curves, and the searches for lower electronic states (191 atoms): 196 s on one H100.", "DD-r²SCAN relaxation of the perfect supercell, and band edges in the primitive cell, in our DFT code (190 atoms): 14 s on one H200.", "HISS in our DFT code: both charges' relaxations, the points of both curves, and the searches for lower electronic states (191 atoms): 199 s on one H100.", "HISS relaxation of the perfect supercell, and band edges in the primitive cell, in our DFT code (190 atoms): 28 s on one H200.", "r²SCAN in our DFT code: both charges' relaxations, the points of both curves, and the searches for lower electronic states (191 atoms): 639 s on 32 vCPUs (AMD EPYC 9755).", "r²SCAN relaxation of the perfect supercell, and band edges in the primitive cell, in our DFT code (190 atoms): 12 s on 32 vCPUs (AMD EPYC)."]}